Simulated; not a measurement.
{"formula": "Bi2GaO5", "space_group": "C2/c", "property": "surface energy and work function", "of": {"face": "(0 0 1)", "termination": "Bi, with O at 0.77 Å beneath it as cut"}, "method": {"name": "r²SCAN on a slab", "program": "dft", "known_error": "In our r²SCAN tests, work functions were 0.2 eV too low on average and up to 0.7 (37 faces of 16 crystals), and five elements' mean surface energies within 21% of measurement; compounds' are untested."}, "notes": ["The surface stress is rough: in our test on one face of a metal, it went from 0.8 to 1.9 N/m with the mesh and the thickness.", "The cut isn't flat, but goes round some atoms.", "The cut breaks 7.4 Bi–O (2.25 to 2.29 Å) bonds per nm², besides 7.4 Bi–O (2.70 to 2.96 Å) contacts, for the two new faces together.", "The slab is bare and stoichiometric. A learned potential (PET-OMat) chose its cut and starting positions, from which r²SCAN relaxed it, with its middle held. A reconstruction may have been missed, and no other thickness was tried.", "The values leave out spin–orbit coupling."], "caution": "Some of these results are doubtful; see the notes after them.", "values": {"surface_energy_J_per_m2": 0.54, "work_function_eV": 5.64, "tensile_surface_stress_averaged_over_directions_N_per_m": 1.4, "outer_atoms_move_out_from_slab_middle_A": {"Bi": -0.46}}, "structure": {"cell": {"a": 15.566, "b": 6.98, "c": 10.801, "beta": 122.36}, "sites": [["Bi", "8f", 0.0412, 0.2323, 0.4829], ["Bi", "8f", 0.1418, 0.3858, 0.8462], ["Ga", "8f", 0.1932, 0.1028, 0.3017], ["O", "8f", 0.0082, 0.3653, 0.88], ["O", "8f", 0.0942, 0.0259, 0.1156], ["O", "8f", 0.1335, 0.3068, 0.3359], ["O", "8f", 0.1861, 0.3561, 0.6849], ["O", "8f", 0.2128, 0.0905, 0.9326]], "relaxed_in": "r²SCAN", "starting_structure": "a calculated one from the Alexandria database", "slab": {"atoms": 64, "thickness_A": 18.2, "surface_cell": {"a": 6.98, "b": 8.53, "gamma": 114.2}}}, "ground_state": {"method": "r²SCAN", "program": "dft", "energy_above_hull_meV_per_atom": 87, "magnetic_order": "none"}, "notes_on_the_results": {"notes": ["Relaxing moves O atoms by up to 1.4 Å, so the values are of a face that has rearranged, and may no longer end as it was cut.", "Relaxed in a learned potential, the crystal itself gains a little by distorting, which may have lowered this surface energy by up to 0.04 J/m².", "Another cut of this face gives 0.61 J/m².", "The remaining notes are on the crystal's structure and ground state.", "The ground state's Fermi level lies about 0.7 eV below a gap of about 2.3 eV, with 4 holes between them for every 32 atoms.", "By the formula's charges, its Bi has a partly filled s shell, so in the real crystal those ions may split into two valences and open a gap. In our tests BaBiO₃, SrBiO₃ and BiO₂ were metals with one Bi site, but had gaps in lower forms with two."]}, "run_times": {"this_property": ["The learned potential PET-OMat, first guess at the structure, which DFT may not use (32 atoms): 10 s on 4 vCPUs (Intel Xeon).", "The learned potential PET-OMat, screening and relaxations of candidate slabs, 5 runs: from 93 s (at most 112 atoms, 1 face) to 8.5 min (at most 112 atoms, 12 faces) on 16 vCPUs, summing to 17 min.", "r²SCAN relaxation in a fixed cell, 6 runs (64 atoms, cell with vacuum): from 2.1 min (30 k-points, 7 steps) to 7.1 min (24 k-points, 14 steps) on 16 vCPUs, summing to 24 min.", "r²SCAN single point (64 atoms, 56 k-points, cell with vacuum): 6 s on one H100 GPU.", "r²SCAN single point, 9 runs: from 84 s (32 atoms, 8×8×8 k-mesh) to 4.1 min (64 atoms, 64 k-points, cell with vacuum) on 16 vCPUs, summing to 22 min.", "r²SCAN single point with band energies, 4 runs (64 atoms, cell with vacuum): from 1.7 min (40 k-points, bands at 14 k-points) to 5.2 min (64 k-points, bands at 13 k-points) on 16 vCPUs (Intel Xeon), summing to 15 min.", "Together these used 21 vCPU-hours and 6 s of an H100.", "These runs were for 6 cuts of its faces together."]}}